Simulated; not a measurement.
{"formula": "K2AlF5·H2O", "space_group": "Cmcm", "property": "point defect", "of": {"defect": "H vacancy"}, "method": {"name": "r²SCAN supercell at one k-point, searched from several starting structures in PBEsol, corrected for its size, and set against HSE06's band edges", "program": "VASP 6.6.1, with our DFT code for the band edges and the permittivity, and pydefect 0.10.1 for the correction"}, "notes": ["Charges from +1 to −1 were calculated, in a supercell of 88 atoms whose images lie 11.0 Å apart. There, at one mean-value k-point, away from Γ, VASP relaxed six defect structures with PBEsol, and then, with r²SCAN, the best at each charge that the defect held. A relaxation stops, often at its first step in the second functional, once it is predicted to gain under 4 meV more in the first or 8 meV in the second, and that gain is counted. One that runs out of steps may have up to 50 meV left. The size correction (after Kumagai and Oba) uses a static permittivity of 5.5 to 6.1 by axis.", "The remaining notes are on the crystal's structure and ground state.", "The gap in r²SCAN is typically 20 to 30% too narrow, by our tests."], "caution": "Some of these results are doubtful; see the notes after them.", "structure": {"cell": {"a": 9.045, "b": 7.992, "c": 7.489}, "sites": [["K", "8g", 0.2161, 0.2809, 0.25], ["Al", "4a", 0, 0, 0], ["O", "4c", 0, 0.5315, 0.25], ["H", "8f", 0, 0.3938, 0.6474], ["F", "4c", 0, 0.0016, 0.25], ["F", "8e", 0.1967, 0, 0], ["F", "8f", 0, 0.2238, 0.5]], "relaxed_in": "r²SCAN", "starting_structure": "a measured one from the Crystallography Open Database"}, "values": {"stable_charges": null, "transition_levels": null, "formation_energy_with_fermi_level_at_valence_band_top_eV": null, "formation_energy_with_fermi_level_in_mid_gap_eV": null}, "ground_state": {"method": "r²SCAN", "program": "our DFT code", "energy_above_hull_meV_per_atom": 0, "magnetic_order": "none"}, "notes_on_the_results": {"notes": ["The band edges are HSE06's, by our DFT code, 8.4 eV apart. Aligned by the mean electrostatic potential, HSE06's valence-band top lies 0.98 eV below r²SCAN's, and its conduction-band bottom 0.27 eV above r²SCAN's, whose gap is 7.11 eV with the supercell's settings. Unless it is said below, a deep level stays put while those edges move, so its depth changes by that edge's shift.", "The defect's levels aren't settled, since at a charge of +1 a run didn't finish or didn't settle.", "The study goes on without counting those runs of the defect, so none of the numbers below is settled. That leaves no calculated state at a charge of +1, though one there may be stable. It may lie far lower, so any formation energy below may be far too high, and any charge beyond those that were calculated is a guess. As the Fermi level rises through the gap, the defect's charge goes from 0 to −1. (0/−1) lies 3.93 eV above the valence-band top and 4.42 eV below the conduction-band bottom. A missing state could only deepen the acceptor level.", "At a charge of −1, its nearest O (at first 0.97 Å away) moves about 0.2 Å outwards. At a charge of 0, with one unpaired electron and 95% of the atoms' spin on one O, its nearest O (at first 0.97 Å away) moves about 0.05 Å outwards.", "Formation energy, not settled: 1.86 eV with the Fermi level in mid-gap (2.10 eV at the valence-band top and −2.32 eV at the conduction-band bottom), under the conditions of growth that favour the defect most, with a chemical potential, counted from the element at 0 K, of −1.02 eV for H, in equilibrium with O₂ gas at 1000 K and 1 bar and solid K₂AlF₅ (structure by analogy). Under the conditions that favour it least, it costs 0.31 eV more. Where the energy is below zero, the defect would form until it had moved the Fermi level.", "At a charge of 0 the defect can capture an electron from the conduction-band bottom, which frees 4.42 eV. Its luminescence isn't settled, since its levels aren't, so these numbers are only for information. The atoms then move, by 6.4 amu^½ Å in mass-weighted distance, and give 1.70 eV to phonons, so the emission peaks at 2.72 eV. Of that relaxation, 0.67 eV is the correction for the cell's size, mostly for the ions' polarisation beyond it. The motion and its forces are only those within the cell. By the forces that set off that motion, the phonons' mean energy is 107 meV, and so the Huang–Rhys factor is 16. That makes the band 1.00 eV wide at half its height in the cold, and 1.02 eV at 300 K. The two states' parabolas cross 1.1 eV up, which is the classical barrier to capture without light. Any error in HSE06's gap passes into these energies."], "on_the_method": {"known_error": "This sort of defect wasn't checked systematically, but donors' levels deeper than 0.1 eV were 0.4 eV from measured ones on average, and anion vacancies' 0.6 eV; formation energies were 0.5 eV off for Schottky and Frenkel pairs, nearly all in halides, and a like calculation of neutral oxygen vacancies was 0.8 eV off."}}, "run_times": {"this_property": ["Our DFT code, r²SCAN single point (22 atoms, 36 k-points): 26 s on 4 vCPUs (Intel Xeon).", "Our DFT code, HSE06 single point (22 atoms, 3×3×3 k-mesh): 17 s on 16 vCPUs (AMD EPYC).", "Our DFT code, r²SCAN single point with band energies (22 atoms, 64 k-points, bands at 4 k-points): 22 s on 4 vCPUs (Intel Xeon).", "Our DFT code, r²SCAN DFPT Γ-point phonons, permittivity and Born charges with their ground state (22 atoms, 36 k-points, further k-points of its own for the field's response): 30 s on 16 vCPUs (AMD EPYC).", "pydefect, finite-size charge corrections, 6 runs: 2 to 3 s each on 4 vCPUs, summing to 13 s.", "Its runs, timed or not, include those on the perfect crystal, and any on an element, but not those behind its hull of competing phases."]}}